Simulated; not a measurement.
{"formula": "Gd3Cu3Sb4", "space_group": "I-43d", "property": "relaxed structure and formation energy", "method": {"name": "r²SCAN", "program": "dft", "known_error": "On compounds other than oxides and halides in our tests, it missed measured formation enthalpies by 0.06 eV per atom and volumes by 1.6% on average. Its competing phases and elements may have used any of our builds. Put on one zero, their energies agreed within 0.13 meV per atom in nine of ten, but about one magnetic run in fifty ended in another state."}, "notes": ["A learned potential took the relaxation's first steps, and DFT finished it. No distortion of lower symmetry was looked for, except any that an order of spins or orbitals brings, so the crystal may be unstable against one.", "The values with spin–orbit coupling rest on a further run, with no atom moved and the spins started along c. All the others leave it out.", "The hull is built from a list of measured and predicted phases of these elements, in the same method. Most of those were relaxed by a learned potential and then loosely by DFT, which in a few left the potential's cell as it was.", "In our tests the cohesive energies of 22 transition metals missed by 0.4 eV per atom on average, and a compound carries its elements' errors in proportion.", "The formation energy is relative to ferromagnetic hcp Gd, fcc Cu and rhombohedral Sb.", "Our list of phases has no other structure of this formula, so none was compared.", "r²SCAN can choose the wrong magnetic order, or give one to a crystal that really has none."], "caution": "Some of these results are doubtful; see the notes after them.", "values": {"formation_energy_eV_per_atom": -0.824, "energy_above_hull_meV_per_atom": 0, "cohesive_energy_eV_per_atom": 4.22, "band_gap_eV": 0.3, "gap_is_direct": false, "least_direct_gap_eV": 0.34, "density_g_per_cm3": 8.59, "volume_Å3_per_atom": 22.23, "magnetic_order": "ferrimagnetic", "kind_of_order_is_decided_in_this_method": false, "net_moment_μB_per_formula_unit": 7.0, "formation_energy_with_spin_orbit_eV_per_atom": -0.824, "band_gap_with_spin_orbit_eV": 0.22, "dimensions_of_bonding": 3, "is_polar": false, "nearest_neighbours_Å": {"Cu–Sb": 2.67, "Gd–Cu": 2.94}, "neighbours": {"Gd": "4 Cu at 2.94 Å and 8 Sb (4 at 3.28 and 4 at 3.38 Å)", "Cu": "4 Sb at 2.67 Å and 4 Gd at 2.94 Å", "Sb": "3 Cu at 2.67 Å and 6 Gd (3 at 3.28 and 3 at 3.38 Å)"}, "shortest_distances_of_other_pairs_Å": {"Sb–Sb": 3.63}, "lowest_mixture_of_other_formulas": [{"formula": "GdSb", "space_group": "Fm-3m", "share_of_atoms": 0.4, "formation_energy_eV_per_atom": -1.351, "structure_is_from": "the Materials Project"}, {"formula": "GdCuSb2", "space_group": "P4/nmm", "share_of_atoms": 0.4, "formation_energy_eV_per_atom": -0.704, "structure_is_from": "the Materials Project"}, {"formula": "Cu", "share_of_atoms": 0.2}], "energy_above_that_mixture_meV_per_atom": -2}, "structure": {"cell": {"a": 9.616}, "sites": [["Gd", "12a", 0.375, 0, 0.25], ["Cu", "12b", 0.875, 0, 0.25], ["Sb", "16c", 0.0784, 0.0784, 0.0784]], "relaxed_in": "r²SCAN", "before_relaxation": {"source": "a calculated one from the Materials Project", "space_group": "I-43d", "cell": {"a": 9.669}, "sites": [["Gd", "12a", 0.375, 0, 0.25], ["Cu", "12b", 0.875, 0, 0.25], ["Sb", "16c", 0.0795, 0.0795, 0.0795]]}}, "measured": ["The measured magnetic order of its Gd atoms is antiferromagnetic, by magnetisation and susceptibility (Goraus et al., Journal of Magnetism and Magnetic Materials, 2022).", "A real order can be non-collinear, or repeat over a longer distance than any of the few arrangements that are calculated."], "notes_on_the_results": {"notes": ["The relaxed crystal is itself among the listed phases, one from the Materials Project, and the Materials Project or the COD lists a sample in its space group.", "The magnetic order is undecided, since the lowest states are too close to rank with confidence.", "The band gap is indirect, from a point near k = (0.19, 0, 0) to Γ. At their nearest, the two edges' k-points lie 0.12 Å⁻¹ apart. Both edges of the gap belong to the majority spin. The least direct gap within one spin lies at Γ. Here k is in the reciprocal axes of the conventional cell.", "Spin–orbit coupling changes the gap by at most a third, and on average narrows the direct gaps by under a third of the least one, so the bands are taken not to be inverted by it. Its band edges weren't searched for again with spin–orbit coupling, so its gap with that may be too wide.", "In r²SCAN, a gap as narrow as this crystal's is often half the real one, or less."]}, "run_times": {"relaxation_and_ground_state": ["r²SCAN single point, 3 runs (20 atoms, spin-polarised): from 46 s (3×3×3 k-mesh) to 61 s (128 k-points) on 4 vCPUs, summing to 2.8 min.", "r²SCAN single point (20 atoms, 5×5×5 k-mesh, spin-polarised): 49 s on 16 vCPUs (Intel Xeon).", "r²SCAN relaxation (20 atoms, 4×4×4 k-mesh, spin-polarised, 4 steps): 50 s on 4 vCPUs (AMD EPYC 9R45).", "r²SCAN single point, 9 runs (spin-polarised): from 13 s (20 atoms, 4×4×4 k-mesh, light settings) to 77 s (40 atoms, 32 k-points, light settings) on 16 vCPUs (AMD EPYC), summing to 6.1 min.", "r²SCAN single point, 2 runs (20 atoms, 4×4×4 k-mesh, spin-polarised, light settings): 39 to 57 s each on 4 vCPUs (Intel Xeon).", "r²SCAN single point with band energies, 2 runs (20 atoms, spin-polarised): 46 s (3×3×3 k-mesh, bands at 12 k-points) and 5.7 min (108 k-points, bands at 65 k-points) on 4 vCPUs (Intel Xeon 6975P-C).", "r²SCAN single point with band energies (20 atoms, 108 k-points, bands at 14 k-points, spin-polarised): 50 s on 16 vCPUs (Intel Xeon).", "r²SCAN+SOC single point with band energies (20 atoms, 3×3×3 k-mesh, bands at 12 k-points): 11 min on 16 vCPUs (AMD EPYC).", "Together these used 5.7 vCPU-hours."]}}